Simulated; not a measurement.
{"series": "Two layers of WSe₂, parallel", "what_changes": "the biaxial strain", "about": "These values are gathered from the members' own records, and the series may have further members that aren't given here. A pair of members is compared in the methods that have both. The methods disagree on it if two put it in opposite orders, each by more than any stated margin, and it's otherwise too close to tell if one is within that margin. Signs are counted likewise. A percentage is null where the mean size is within the margin. Agreement between methods doesn't show that they're right.", "quantities": [{"quantity": "the size of the change in the potential's step between the two hollow stackings, in mV", "methods_and_checks": ["Plane-wave PAW DFT in VASP, for free-standing layers with static nuclei, each in its method's own structure. Any values in HSE06 or the RPA are instead single points on the r²SCAN+rVV10 structures. Each layer's type of structure is assumed, and it may never have been made in that form. r²SCAN+rVV10's steps are 10% off measured ones in bilayers and 20% in thicker stacks, for BN and dichalcogenides. It puts MoS₂'s above those of WS₂, MoSe₂ and WSe₂, where the one study of all four puts it lowest. Barriers, binding energies and gaps weren't checked against measurements, and the one wall's width that was is 51% too large. "], "members": [{"member": "−4% strain", "r²SCAN+rVV10": 68.2, "LDA": 91.1, "HSE06-D3(BJ)": 63.5}, {"member": "−2% strain", "r²SCAN+rVV10": 81.1, "LDA": 112.3, "HSE06-D3(BJ)": 75.6}, {"member": "−1% strain", "r²SCAN+rVV10": 87.4, "LDA": 123.1, "HSE06-D3(BJ)": 81.0}, {"member": "0% strain", "r²SCAN+rVV10": 95.4, "LDA": 133.5, "HSE06-D3(BJ)": 89.4}, {"member": "+1% strain", "r²SCAN+rVV10": 101.0, "LDA": 144.5, "HSE06-D3(BJ)": 94.8}, {"member": "+2% strain", "r²SCAN+rVV10": 107.9, "LDA": 154.1, "HSE06-D3(BJ)": 101.6}, {"member": "+4% strain", "r²SCAN+rVV10": 121.6, "LDA": 172.9, "HSE06-D3(BJ)": 114.8}], "agreement": {"all methods": {"on_each_member's_sign": {"agree": 7, "disagree": 0}, "on_each_pair's_order": {"agree": 21, "disagree": 0}}, "LDA against r²SCAN+rVV10": {"on_each_member's_sign": {"agree": 7, "disagree": 0}, "on_each_pair's_order": {"agree": 21, "disagree": 0}, "mean_difference": 38.4, "mean_absolute_difference_as_percent_of_the_mean_size": 40.6, "mean_absolute_difference_in_changes_between_members_as_percent_of_their_mean_size": 54.1}, "HSE06-D3(BJ) against r²SCAN+rVV10": {"on_each_member's_sign": {"agree": 7, "disagree": 0}, "on_each_pair's_order": {"agree": 21, "disagree": 0}, "mean_difference": -5.99, "mean_absolute_difference_as_percent_of_the_mean_size": 6.3, "mean_absolute_difference_in_changes_between_members_as_percent_of_their_mean_size": 3.7}}}, {"quantity": "the barrier to sliding out of the lower hollow, in meV per cell"}, {"quantity": "the binding energy, in meV/Å²"}, {"quantity": "the spacing in the lower hollow, in Å", "methods_and_checks": ["Plane-wave PAW DFT in VASP, for free-standing layers with static nuclei, each in its method's own structure. Any values in HSE06 or the RPA are instead single points on the r²SCAN+rVV10 structures. Each layer's type of structure is assumed, and it may never have been made in that form. r²SCAN+rVV10's steps are 10% off measured ones in bilayers and 20% in thicker stacks, for BN and dichalcogenides. It puts MoS₂'s above those of WS₂, MoSe₂ and WSe₂, where the one study of all four puts it lowest. Barriers, binding energies and gaps weren't checked against measurements, and the one wall's width that was is 51% too large. "], "members": [{"member": "−4% strain", "r²SCAN+rVV10": 3.338, "LDA": 3.158}, {"member": "−2% strain", "r²SCAN+rVV10": 3.315, "LDA": 3.118}, {"member": "−1% strain", "r²SCAN+rVV10": 3.305, "LDA": 3.098}, {"member": "0% strain", "r²SCAN+rVV10": 3.28, "LDA": 3.078}, {"member": "+1% strain", "r²SCAN+rVV10": 3.269, "LDA": 3.055}, {"member": "+2% strain", "r²SCAN+rVV10": 3.253, "LDA": 3.036}, {"member": "+4% strain", "r²SCAN+rVV10": 3.22, "LDA": 2.997}], "agreement": {"margin": 0.005, "all methods": {"on_each_member's_sign": {"agree": 7, "disagree": 0}, "on_each_pair's_order": {"agree": 21, "disagree": 0}}, "LDA against r²SCAN+rVV10": {"on_each_member's_sign": {"agree": 7, "disagree": 0}, "on_each_pair's_order": {"agree": 21, "disagree": 0}, "mean_difference": -0.206, "mean_absolute_difference_as_percent_of_the_mean_size": 6.3, "mean_absolute_difference_in_changes_between_members_as_percent_of_their_mean_size": 35.2}}}, {"quantity": "the gap in the hollow that is lower in r²SCAN+rVV10, in eV", "methods_and_checks": ["Plane-wave PAW DFT in VASP, for free-standing layers with static nuclei, each in its method's own structure. Any values in HSE06 or the RPA are instead single points on the r²SCAN+rVV10 structures. Each layer's type of structure is assumed, and it may never have been made in that form. r²SCAN+rVV10's steps are 10% off measured ones in bilayers and 20% in thicker stacks, for BN and dichalcogenides. It puts MoS₂'s above those of WS₂, MoSe₂ and WSe₂, where the one study of all four puts it lowest. Barriers, binding energies and gaps weren't checked against measurements, and the one wall's width that was is 51% too large. "], "members": [{"member": "−4% strain", "r²SCAN+rVV10": 1.425, "LDA": 1.168, "HSE06": 1.792}, {"member": "−2% strain", "r²SCAN+rVV10": 1.539, "LDA": 1.29, "HSE06": 1.903}, {"member": "−1% strain", "r²SCAN+rVV10": 1.595, "LDA": 1.352, "HSE06": 1.958}, {"member": "0% strain", "r²SCAN+rVV10": 1.548, "LDA": 1.298, "HSE06": 1.929}, {"member": "+1% strain", "r²SCAN+rVV10": 1.314, "LDA": 1.244, "HSE06": 1.678}, {"member": "+2% strain", "r²SCAN+rVV10": 1.093, "LDA": 1.07, "HSE06": 1.441}, {"member": "+4% strain", "r²SCAN+rVV10": 0.706, "LDA": 0.653, "HSE06": 1.026}], "agreement": {"margin": 0.02, "all methods": {"on_each_member's_sign": {"agree": 7, "disagree": 0}, "on_each_pair's_order": {"agree": 13, "disagree": 6}}, "LDA against r²SCAN+rVV10": {"on_each_member's_sign": {"agree": 7, "disagree": 0}, "on_each_pair's_order": {"agree": 19}, "mean_difference": -0.164, "mean_absolute_difference_as_percent_of_the_mean_size": 12.4, "mean_absolute_difference_in_changes_between_members_as_percent_of_their_mean_size": 33.5}, "HSE06 against r²SCAN+rVV10": {"on_each_member's_sign": {"agree": 7, "disagree": 0}, "on_each_pair's_order": {"agree": 20, "disagree": 0}, "mean_difference": 0.358, "mean_absolute_difference_as_percent_of_the_mean_size": 27.2, "mean_absolute_difference_in_changes_between_members_as_percent_of_their_mean_size": 5.8}}}, {"quantity": "a lone shear wall's width in the continuum model, in nm", "methods_and_checks": ["Plane-wave PAW DFT in VASP, for free-standing layers with static nuclei, each in its method's own structure. Any values in HSE06 or the RPA are instead single points on the r²SCAN+rVV10 structures. Each layer's type of structure is assumed, and it may never have been made in that form. r²SCAN+rVV10's steps are 10% off measured ones in bilayers and 20% in thicker stacks, for BN and dichalcogenides. It puts MoS₂'s above those of WS₂, MoSe₂ and WSe₂, where the one study of all four puts it lowest. Barriers, binding energies and gaps weren't checked against measurements, and the one wall's width that was is 51% too large. "], "members": [{"member": "−4% strain", "r²SCAN+rVV10": 5.3, "LDA": 4.7}, {"member": "−2% strain", "r²SCAN+rVV10": 4.83}, {"member": "−1% strain", "r²SCAN+rVV10": 4.64, "LDA": 4.05}, {"member": "0% strain", "r²SCAN+rVV10": 4.45, "LDA": 3.87}, {"member": "+1% strain", "LDA": 3.69}, {"member": "+2% strain", "r²SCAN+rVV10": 4.1, "LDA": 3.53}, {"member": "+4% strain", "r²SCAN+rVV10": 3.8, "LDA": 3.25}]}]}